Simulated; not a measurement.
{"formula": "VMn3Ni12", "space_group": "P4/mmm", "property": "relaxed structure and formation energy", "method": {"name": "r²SCAN", "program": "dft", "known_error": "On magnetic metals in our tests, it missed measured formation enthalpies by 0.08 eV per atom and volumes by 2% on average. Its competing phases and elements may have used any of our builds. Put on one zero, their energies agreed within 0.13 meV per atom in nine of ten, but about one magnetic run in fifty ended in another state."}, "notes": ["A learned potential took the relaxation's first steps, and DFT finished it. No distortion of lower symmetry was looked for, except any that an order of spins or orbitals brings, so the crystal may be unstable against one.", "The hull is built from a list of measured and predicted phases of these elements, in the same method. Most of those were relaxed by a learned potential and then loosely by DFT, which in a few left the potential's cell as it was.", "In our tests the cohesive energies of 22 transition metals missed by 0.4 eV per atom on average, and a compound carries its elements' errors in proportion.", "The states at the Fermi level are averaged over about 0.1 eV.", "A label such as Mn1 counts that element's sites, in the structure's order.", "The formation energy is relative to bcc V, antiferromagnetic δ-Mn (lower in r²SCAN than its usual form) and ferromagnetic fcc Ni.", "Our list of phases has no other structure of this formula, so none was compared.", "r²SCAN can give a metal moments that are too large, or that the real one lacks, and can choose the wrong order."], "caution": "Some of these results are doubtful; see the notes after them.", "values": {"formation_energy_eV_per_atom": -0.202, "energy_above_hull_meV_per_atom": 6, "cohesive_energy_eV_per_atom": 4.59, "band_gap_eV": 0.0, "states_at_fermi_level_per_eV_per_atom": 0.55, "unenhanced_sommerfeld_coefficient_mJ_per_K2_per_mol_of_atoms": 1.3, "density_g_per_cm3": 8.6, "volume_Å3_per_atom": 11.1, "magnetic_order": "antiferromagnetic", "kind_of_order_is_decided_in_this_method": false, "net_moment_μB_per_formula_unit": 0.0, "dimensions_of_bonding": 3, "is_polar": false, "nearest_neighbours_Å": {"Ni–Ni": 2.46, "V–Ni": 2.46, "Mn–Ni": 2.49}, "neighbours": {"V": "12 Ni (8 at 2.46 and 4 at 2.50 Å) [cuboctahedron]", "Mn1 and Mn2": "12 Ni at 2.49 to 2.55 Å [cuboctahedron]", "Ni1": "8 Ni at 2.46 Å and 4 V at 2.50 Å [cuboctahedron]", "Ni2, Ni3 and Ni5": "4 Mn at 2.49 to 2.51 Å and 8 Ni at 2.50 to 2.53 Å [cuboctahedron]", "Ni4": "2 V at 2.46 Å, 8 Ni (2 at 2.46, 4 at 2.50 and 2 at 2.51 Å) and 2 Mn at 2.55 Å [cuboctahedron]"}, "shortest_distances_of_other_pairs_Å": {"Mn–Mn": 3.53, "V–V": 3.54, "V–Mn": 3.55}, "lowest_mixture_of_other_formulas": [{"formula": "MnNi3", "space_group": "Pm-3m", "share_of_atoms": 0.75, "formation_energy_eV_per_atom": -0.203, "structure_is_from": "the Materials Project"}, {"formula": "VNi3", "space_group": "I4/mmm", "share_of_atoms": 0.25, "formation_energy_eV_per_atom": -0.223, "structure_is_from": "the Materials Project"}], "energy_above_that_mixture_meV_per_atom": 6}, "structure": {"cell": {"a": 3.542, "c": 14.16}, "sites": [["V", "1a", 0, 0, 0], ["Mn", "1b", 0, 0, 0.5], ["Mn", "2g", 0, 0, 0.2508], ["Ni", "1c", 0.5, 0.5, 0], ["Ni", "1d", 0.5, 0.5, 0.5], ["Ni", "2h", 0.5, 0.5, 0.2471], ["Ni", "4i", 0, 0.5, 0.121], ["Ni", "4i", 0, 0.5, 0.3745]], "relaxed_in": "r²SCAN", "before_relaxation": {"source": "a calculated one from the Alexandria database", "space_group": "P4/mmm", "cell": {"a": 3.561, "c": 14.29}, "sites": [["V", "1a", 0, 0, 0], ["Mn", "1b", 0, 0, 0.5], ["Mn", "2g", 0, 0, 0.251], ["Ni", "1c", 0.5, 0.5, 0], ["Ni", "1d", 0.5, 0.5, 0.5], ["Ni", "2h", 0.5, 0.5, 0.2481], ["Ni", "4i", 0, 0.5, 0.1217], ["Ni", "4i", 0, 0.5, 0.3749]]}}, "notes_on_the_results": {"notes": ["The relaxed crystal is itself among the listed phases, one from Alexandria.", "The magnetic order is undecided, since the lowest states are too close to rank with confidence."]}, "run_times": {"relaxation_and_ground_state": ["The learned potential PET-OMat, first guess at the structure, which DFT may not use (16 atoms): 8 s on 4 vCPUs (AMD EPYC).", "r²SCAN single point, 5 runs (16 atoms, spin-polarised): from 13 s (50 k-points) to 70 s (256 k-points, light settings) on 4 vCPUs, summing to 4.5 min.", "r²SCAN single point, 15 runs (spin-polarised): from 22 s (32 atoms, 128 k-points, light settings) to 1.8 min (32 atoms, 676 k-points) on 16 vCPUs (AMD EPYC), summing to 11 min.", "r²SCAN relaxation (16 atoms, 256 k-points, spin-polarised, 5 steps): 14 s on 16 vCPUs (AMD EPYC).", "r²SCAN single point with band energies (32 atoms, 676 k-points, bands at 96 k-points, spin-polarised): 2.5 min on 16 vCPUs (Intel Xeon).", "Together these used 4.0 vCPU-hours."]}}